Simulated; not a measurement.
{"formula": "GaUF6", "space_group": "Fm-3m", "property": "effective masses", "method": {"name": "r²SCAN+U without spin–orbit coupling or phonons, as the bare bands' conductivity masses, averaged over each edge's carriers at 300 K", "program": "The DFT code and BoltzTraP2 26.3.1"}, "notes": ["The distance to the next band is the least at one k-point, among the states within 0.1 eV of the edge.", "The masses are averaged over magnetic domains.", "The moments are held in their order, which a real crystal may have lost at 300 K. Another order, even of nearly the same energy, can halve or double a heavy mass.", "Values are capped at 50 mₑ. A heavier mass is only rough, and the interpolation's noise can make it far too light.", "These masses can depend strongly on the U, and with the same U two codes differed by a quarter in one of our tests. Real carriers in such a crystal may hop as small polarons, which are left out.", "In reality an actinide's 5f bands are much changed by spin–orbit coupling and by correlation, which are left out, so the figures for any edge that is made of them are only a rough guide.", "The remaining notes are on the crystal's structure and ground state.", "The ground state's moments on uranium are the spins alone, without the orbital moments that spin–orbit coupling brings. The real moments on uranium, and their order, may be quite different, or they may vanish.", "In our tests on UO₂, CeO₂ and CeF₃, the gap in r²SCAN+U was about 1 to 3 eV too narrow (against the measured gaps in Chen and Kaltsoyannis, J. Phys. Chem. C 126, 11426, 2022; Lukens et al., Chemical Science, 2023; and Itoh et al., Journal of Luminescence, 2009).", "With spin–orbit coupling a gap in r²SCAN+U is usually too narrow, so it needn't be nearer the real one than the gap without.", "r²SCAN+U can choose the wrong magnetic order, or give one to a crystal that really has none."], "caution": "Some of these results are doubtful; see the notes after them.", "structure": {"cell": {"a": 9.291}, "sites": [["Ga", "4a", 0, 0, 0], ["U", "4b", 0.5, 0.5, 0.5], ["F", "24e", 0.2756, 0, 0]], "relaxed_in": "r²SCAN+U (U = 1 eV on uranium)", "starting_structure": "a calculated one from the Alexandria database"}, "values": {"electron_mass_mₑ": "over 50", "electron_density_of_states_mass_mₑ": "over 50", "distance_to_the_next_conduction_band_of_its_spin_eV": 0.0, "hole_mass_mₑ": 4.9, "hole_density_of_states_mass_mₑ": 9.1, "effective_density_of_valence_states_at_300_K_per_cm3": 6.9e+20, "distance_to_the_next_valence_band_of_its_spin_eV": 0.01}, "ground_state": {"method": "r²SCAN+U", "program": "dft", "energy_above_hull_meV_per_atom": 281, "magnetic_order": "antiferromagnetic"}, "notes_on_the_results": {"notes": ["Electrons: 600 mₑ in all directions. Their density-of-states mass, with all bands and valleys, is 59 mₑ. Two bands of one spin meet at the edge, to within 5 meV.", "The magnetic cell is twice as large as the crystal's primitive cell. That folds the bands, so the next band can be the same one, brought from another wavevector."], "on_the_method": {"known_error": "We have no test on magnets or on bands as narrow as its electrons' and holes', whose masses depend strongly on the functional and the U, and whose real carriers often hop as small polarons."}}, "run_times": {"this_property": ["r²SCAN+U single point with band energies, 5 runs (16 atoms, 108 k-points, spin-polarised): from 19 s (bands at 28 k-points) to 3.0 min (bands at 320 k-points) on 16 vCPUs (Intel Xeon), summing to 6.4 min.", "BoltzTraP2, band interpolation and Boltzmann transport (16 atoms, 24 bands, 199 irreducible k-points): 8 s on 4 vCPUs (AMD EPYC).", "Together these used 1.7 vCPU-hours."]}}